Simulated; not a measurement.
{"formula": "KMgF3", "space_group": "Pm-3m", "property": "relaxed structure and ground state", "method": {"name": "revPBE", "program": "dft", "in_general": "The crystal is relaxed with density functional theory in a plane-wave PAW code, using revPBE, a GGA functional, with spin. DFT starts from a learned potential's guess (PET-MAD or PET-OMat) where that lies near the starting structure, and from the starting structure too where the guess goes far. A few collinear magnetic orders are tried wherever a moment survives, and the relaxation keeps the starting symmetry unless such an order lowers it. All this is at 0 K, for perfectly ordered crystals, without zero-point energy, spin–orbit coupling, a Hubbard U or long-range dispersion forces."}, "structure": {"cell": {"a": 4.121}, "sites": [["K", "1a", 0, 0, 0], ["Mg", "1b", 0.5, 0.5, 0.5], ["F", "3c", 0, 0.5, 0.5]], "relaxed_in": "revPBE", "starting_structure": "a measured one from the Crystallography Open Database", "before_relaxation": {"space_group": "Pm-3m", "cell": {"a": 3.99}, "sites": [["K", "1a", 0, 0, 0], ["Mg", "1b", 0.5, 0.5, 0.5], ["F", "3c", 0, 0.5, 0.5]]}}, "values": {"volume_Å3_per_atom": 13.99, "density_g_per_cm3": 2.86, "formation_energy_eV_per_atom": -3.15, "band_gap_eV": 6.87, "least_direct_gap_eV": 7.19, "magnetic_order": "none"}, "measured": ["Measured at an unlisted temperature: a = 3.990 Å (Chakhmouradian et al., Physics and Chemistry of Minerals, 2001; COD 9006966). The relaxed volume is 10.2% larger."], "notes_on_the_results": {"notes": ["Relaxed KMgF₃: space group Pm-3m, 5 atoms in the primitive cell, 13.99 Å³ per atom, 2.86 g/cm³", "Neighbours: K has 12 F at 2.91 Å [KF₁₂ cuboctahedron]. Mg has 6 F at 2.06 Å [MgF₆ octahedron]. F has 2 Mg at 2.06 Å (180° apart) and 4 K at 2.91 Å. The shortest K–Mg distance is 3.57 Å.", "Formation energy: −3.150 eV per atom, from bcc K (space group Im-3m), hcp Mg (space group P6_3/mmc) and F₂ molecules.", "Magnetism: no moments survive from a start with parallel spins.", "Band gap (revPBE): 6.87 eV, indirect, from R to Γ. The least direct gap is 7.19 eV, at Γ."]}, "run_times": {"this_calculation": ["revPBE single point, 2 runs (5 atoms): 1 s (128 k-points, spin-polarised) and 1 s (9×9×9 k-mesh) on 4 vCPUs (AMD EPYC).", "revPBE relaxation (5 atoms, 128 k-points, 6 steps): 3 s on 4 vCPUs (AMD EPYC).", "revPBE single point with band energies, 2 runs (5 atoms, 128 k-points): 1 s (bands at 49 k-points) and 1 s (bands at 4 k-points) on 4 vCPUs (AMD EPYC).", "Together these used 28 vCPU-seconds."]}}